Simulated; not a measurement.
{"formula": "Hf6IrSb2", "space_group": "P-62m", "property": "Bader charges", "method": {"name": "r²SCAN, with Bader's analysis of the density", "program": "our DFT code", "known_error": "In our tests on over 100 crystals, our DFT code's and VASP's mean charges of an element differed by 0.01 e in the median, and by about 0.3 e at most, in perchlorates, where our DFT code's match a calculation with all the electrons."}, "notes": ["Sites are numbered by element in the order of the structure's list, and are given only where an element's atoms differ by 0.05 e or more.", "A Bader charge is not an oxidation state: in a salt it's usually smaller, and in an alloy it also counts how the atoms share the space.", "Our own script averages the atoms' charges, and gives any maximum of the density on a bond between two like atoms of a non-metal or metalloid to those atoms.", "Electrons between the atoms, as in an electride, count as an atom's unless the density has a maximum there.", "The values leave out spin–orbit coupling."], "structure": {"cell": {"a": 7.78, "c": 3.617}, "sites": [["Hf", "3f", 0.4007, 0, 0], ["Hf", "3g", 0.7505, 0, 0.5], ["Ir", "1a", 0, 0, 0], ["Sb", "2d", "1/3", "2/3", 0.5]], "relaxed_in": "r²SCAN", "starting_structure": "a calculated one, made by putting other elements into a structure from the Materials Project or the Crystallography Open Database and relaxing it with the learned potential PET-OMat"}, "values": {"mean_charges_e": {"Hf": 1.09, "Ir": -2.83, "Sb": -1.86}, "charges_of_unlike_sites_e": {"Hf1": 1.01, "Hf2": 1.17}, "mean_basin_volumes_Å3": {"Hf": 17.2, "Ir": 27.4, "Sb": 29.6}}, "ground_state": {"method": "r²SCAN", "program": "our DFT code", "energy_above_hull_meV_per_atom": 0, "magnetic_order": "none"}, "run_times": {"this_property": ["Our DFT code, r²SCAN single point with Bader charges (9 atoms, 686 k-points): 71 s on 4 vCPUs (AMD EPYC)."]}}